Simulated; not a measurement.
{"formula": "Ba2Ga5Ge3", "space_group": "Ibam", "property": "Bader charges", "method": {"name": "r²SCAN, with Bader's analysis of the density", "program": "our DFT code", "known_error": "In our tests on over 100 crystals, our DFT code's and VASP's mean charges of an element differed by 0.01 e in the median, and by about 0.3 e at most, in perchlorates, where our DFT code's match a calculation with all the electrons."}, "notes": ["Sites are numbered by element in the order of the structure's list, and are given only where an element's atoms differ by 0.05 e or more.", "A Bader charge is not an oxidation state: in a salt it's usually smaller, and in an alloy it also counts how the atoms share the space.", "Our own script averages the atoms' charges, and gives any maximum of the density on a bond between two like atoms of a non-metal or metalloid to those atoms.", "Electrons between the atoms, as in an electride, count as an atom's unless the density has a maximum there."], "values": {"mean_charges_e": {"Ba": 1.26, "Ga": -0.11, "Ge": -0.67}, "charges_of_unlike_sites_e": {"Ga1": -0.01, "Ga2": -0.15, "Ga3": -0.11, "Ge1": -0.59, "Ge2": -0.71}, "mean_basin_volumes_Å3": {"Ba": 26.1, "Ga": 20.4, "Ge": 24.8}}, "structure": {"cell": {"a": 10.091, "b": 13.485, "c": 6.723}, "sites": [["Ba", "8j", 0.2499, 0.3744, 0], ["Ga", "4a", 0, 0, 0.25], ["Ga", "8g", 0, 0.2493, 0.25], ["Ga", "8j", 0.1199, 0.627, 0], ["Ge", "4b", 0.5, 0, 0.25], ["Ge", "8j", 0.123, 0.1232, 0]], "relaxed_in": "r²SCAN", "starting_structure": "a calculated one from the Alexandria database"}, "ground_state": {"method": "r²SCAN", "program": "our DFT code", "energy_above_hull_meV_per_atom": 66, "magnetic_order": "none"}, "run_times": {"this_property": ["Our DFT code, r²SCAN single point with Bader charges (20 atoms, 192 k-points): 24 s on 16 vCPUs (AMD EPYC)."]}}